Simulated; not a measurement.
{"formula": "BiCrWO6", "space_group": "P4_2nm", "property": "magnetic ground state among collinear orders", "method": {"name": "r²SCAN+U (U = 1 eV on Cr and 3 eV on W)", "program": "dft", "known_error": "On oxides and halides with a U in our tests, it told rightly whether a magnet has a net moment or is an antiferromagnet in 158 of 184, missed measured ordered moments by 0.3 μB on average, and gave an order to 10 of 11 that really have none. Its competing phases and elements may have used any of our builds. Put on one zero, their energies agreed within 0.13 meV per atom in nine of ten, but about one magnetic run in fifty ended in another state."}, "notes": ["The moments are spins alone, and a site's is that within a sphere whose radius is about 0.4 of its atom's shortest bond.", "The values with spin–orbit coupling rest on a further run, with no atom moved and the spins started along c. All the others leave it out.", "In our tests on oxides, the gap in r²SCAN with a U missed measured ones by 0.5 eV on average, and was about as often too wide as too narrow.", "With spin–orbit coupling a gap in r²SCAN+U is usually too narrow, so it needn't be nearer the real one than the gap without."], "caution": "Some of these results are doubtful; see the notes after them.", "structure": {"cell": {"a": 4.826, "c": 9.546}, "sites": [["Bi", "2a", 0, 0, 0], ["Cr", "2a", 0, 0, 0.3264], ["W", "2a", 0, 0, 0.6625], ["O", "4c", 0.1691, 0.1691, 0.4958], ["O", "4c", 0.2074, 0.2074, 0.7929], ["O", "4c", 0.2154, 0.2154, 0.1778]], "relaxed_in": "r²SCAN+U (U = 1 eV on Cr and 3 eV on W)", "starting_structure": "a calculated one from the Alexandria database"}, "values": {"magnetic_order": "antiferromagnetic", "kind_of_order_is_decided_in_this_method": true, "net_moment_μB_per_formula_unit": 0.0, "site_moments_μB": {"Cr": [2.43, -2.43]}, "with_spin_orbit": {"sizes_of_spin_moments_μB": {"Cr": 2.43}}, "without_it_on_the_same_k_points": {"sizes_of_spin_moments_μB": {"Cr": 2.43}}, "list_of_orders": [{"order": "the ground state's order (spins opposed in all of the Cr–Cr pairs at 4.83 Å and half at 5.87 Å)", "energy_meV_per_magnetic_atom": -2.6}, {"order": "spins opposed in half of the Cr–Cr pairs at 4.83 Å and half at 5.87 Å", "energy_meV_per_magnetic_atom": -0.4}, {"order": "parallel spins", "energy_meV_per_magnetic_atom": 0}, {"order": "spins opposed in none of the Cr–Cr pairs at 4.83 Å and half at 5.87 Å", "energy_meV_per_magnetic_atom": 1.6}]}, "ground_state": {"method": "r²SCAN+U", "program": "dft", "energy_above_hull_meV_per_atom": 111}, "notes_on_the_results": {"notes": ["By their coarse meshes of k-points, the list's energies can be several meV off.", "Spins are opposed in all of the Cr–Cr pairs at 4.83 Å and in half at 5.87 Å. The spins form (111) layers 1.6 Å apart, two up and two down.", "This is the lowest state found from eight collinear starts. The list's distances and energies, per Cr, are from rougher runs with fewer k-points, on the structure relaxed from parallel spins. With the full k-points, and relaxed only where that promised a gain, this state lies 2.6 meV per Cr below parallel spins. Relaxing this order promised next to no gain, so its structure is the one to which the parallel start relaxed. The list leaves out further states, from +3.0 up.", "The ground state's band edges weren't searched for again with spin–orbit coupling, so its gap with that may be too wide."]}}